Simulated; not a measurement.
{"formula": "YTaON2", "space_group": "P-1", "property": "electric field gradients and quadrupole couplings", "method": {"name": "r²SCAN", "program": "dft", "known_error": "In our tests on 74 crystals, 83 quadrupole couplings of various elements lay typically 10% from the measured ones, and within 25% four times in five, though small ones can be far off."}, "notes": ["The gradients are for atoms at rest. Vzz is the tensor's principal value of largest size. A coupling is the size of eQVzz/h, for the isotope's tabulated quadrupole moment Q (Stone, IAEA, INDC(NDS)-0833, 2021). A site's number counts its element's sites in the structure's order.", "Spin–orbit coupling is left out, which can move the gradients at and beside Ta. In our tests it moved some heavy elements' by next to nothing, and Bi's in Bi₂Se₃ by over half.", "The remaining notes are on the crystal's structure and ground state.", "The gap in r²SCAN is typically 20 to 30% too narrow, by our tests."], "caution": "Some of these results are doubtful; see the notes after them.", "values": {"sites": {"Y1": {"Vzz_1e21_V_per_m2": -6.32, "asymmetry": 0.56}, "Y2": {"Vzz_1e21_V_per_m2": -7.86, "asymmetry": 0.7}, "Y3": {"Vzz_1e21_V_per_m2": 5.76, "asymmetry": 0.73}, "Y4": {"Vzz_1e21_V_per_m2": -5.73, "asymmetry": 0.69}, "Ta1": {"Vzz_1e21_V_per_m2": -26.3, "asymmetry": 0.18, "isotope": "181Ta", "quadrupole_coupling_size_MHz": 2014, "highest_NQR_line_MHz": 430}, "Ta2": {"Vzz_1e21_V_per_m2": -14.1, "asymmetry": 0.56, "isotope": "181Ta", "quadrupole_coupling_size_MHz": 1084, "highest_NQR_line_MHz": 225}, "Ta3": {"Vzz_1e21_V_per_m2": -25.0, "asymmetry": 0.43, "isotope": "181Ta", "quadrupole_coupling_size_MHz": 1918, "highest_NQR_line_MHz": 403}, "Ta4": {"Vzz_1e21_V_per_m2": -15.7, "asymmetry": 0.89, "isotope": "181Ta", "quadrupole_coupling_size_MHz": 1202, "highest_NQR_line_MHz": 236}, "O1": {"Vzz_1e21_V_per_m2": -2.4, "asymmetry": 0.46, "isotope": "17O", "quadrupole_coupling_size_MHz": 1.49, "highest_NQR_line_MHz": 0.43}, "O2": {"Vzz_1e21_V_per_m2": -2.63, "asymmetry": 0.58, "isotope": "17O", "quadrupole_coupling_size_MHz": 1.63, "highest_NQR_line_MHz": 0.461}, "O3": {"Vzz_1e21_V_per_m2": 2.51, "asymmetry": 0.44, "isotope": "17O", "quadrupole_coupling_size_MHz": 1.55, "highest_NQR_line_MHz": 0.449}, "O4": {"Vzz_1e21_V_per_m2": -2.52, "asymmetry": 0.62, "isotope": "17O", "quadrupole_coupling_size_MHz": 1.56, "highest_NQR_line_MHz": 0.439}, "N1": {"Vzz_1e21_V_per_m2": 2.31, "asymmetry": 0.81, "Vzz_axis": "at 87° to its shortest bond (to Ta)", "isotope": "14N", "quadrupole_coupling_size_MHz": 1.14, "highest_NQR_line_MHz": 1.09}, "N2": {"Vzz_1e21_V_per_m2": -1.73, "asymmetry": 0.72, "Vzz_axis": "towards a neighbouring Ta", "isotope": "14N", "quadrupole_coupling_size_MHz": 0.853, "highest_NQR_line_MHz": 0.793}, "N3": {"Vzz_1e21_V_per_m2": 2.5, "asymmetry": 0.09, "Vzz_axis": "at 85° to its shortest bond (to Ta)", "isotope": "14N", "quadrupole_coupling_size_MHz": 1.24, "highest_NQR_line_MHz": 0.956}, "N4": {"Vzz_1e21_V_per_m2": -2.06, "asymmetry": 0.76, "Vzz_axis": "towards a neighbouring Ta", "isotope": "14N", "quadrupole_coupling_size_MHz": 1.02, "highest_NQR_line_MHz": 0.954}, "N5": {"Vzz_1e21_V_per_m2": -2.35, "asymmetry": 0.72, "Vzz_axis": "towards a neighbouring Ta", "isotope": "14N", "quadrupole_coupling_size_MHz": 1.16, "highest_NQR_line_MHz": 1.08}, "N6": {"Vzz_1e21_V_per_m2": -2.04, "asymmetry": 0.83, "Vzz_axis": "at 19° to its shortest bond (to Ta)", "isotope": "14N", "quadrupole_coupling_size_MHz": 1.01, "highest_NQR_line_MHz": 0.964}, "N7": {"Vzz_1e21_V_per_m2": 2.65, "asymmetry": 0.67, "Vzz_axis": "at 89° to its shortest bond (to Ta)", "isotope": "14N", "quadrupole_coupling_size_MHz": 1.31, "highest_NQR_line_MHz": 1.2}, "N8": {"Vzz_1e21_V_per_m2": 2.48, "asymmetry": 0.99, "isotope": "14N", "quadrupole_coupling_size_MHz": 1.23, "highest_NQR_line_MHz": 1.22}}}, "structure": {"cell": {"a": 7.886, "b": 7.895, "c": 7.917, "alpha": 89.99, "beta": 88.04, "gamma": 89.89}, "sites": [["Y", "2i", 0.0181, 0.2506, 0.0371], ["Y", "2i", 0.0334, 0.2457, 0.518], ["Y", "2i", 0.4542, 0.7471, 0.9813], ["Y", "2i", 0.4762, 0.7509, 0.4709], ["Ta", "2i", 0.2359, 0.4941, 0.7556], ["Ta", "2i", 0.2492, 0.4884, 0.2593], ["Ta", "2i", 0.2551, 0.0142, 0.7544], ["Ta", "2i", 0.2623, 0.0086, 0.2415], ["O", "2i", 0.0008, 0.9347, 0.7044], ["O", "2i", 0.2136, 0.7503, 0.325], ["O", "2i", 0.3262, 0.7459, 0.7172], ["O", "2i", 0.4988, 0.5656, 0.2031], ["N", "2i", -0.0002, 0.5564, 0.7015], ["N", "2i", 0.1762, 0.2488, 0.7844], ["N", "2i", 0.1997, 0.9401, 0.003], ["N", "2i", 0.2097, 0.556, 0.9989], ["N", "2i", 0.2893, 0.0455, 0.5021], ["N", "2i", 0.292, 0.2508, 0.1866], ["N", "2i", 0.3048, 0.4498, 0.4993], ["N", "2i", 0.4987, 0.0568, 0.7977]], "relaxed_in": "r²SCAN", "starting_structure": "a calculated one from the Open Quantum Materials Database"}, "ground_state": {"method": "r²SCAN", "program": "dft", "energy_above_hull_meV_per_atom": 14, "magnetic_order": "none"}, "notes_on_the_results": {"notes": ["By Löwdin's projections, N3's p orbital along the axis of Vzz holds 1.38 electrons, and the two across it 1.46 each on average; N7's p orbital along the axis of Vzz holds 1.37 electrons, and the two across it 1.45 each on average; N8's p orbital along the axis of Vzz holds 1.37 electrons, and the two across it 1.44 each on average. These counts move charge from anions to cations, so they compare only between sites with like neighbours, and to about 0.03 electron. In our tests an imbalance of under 0.2 electron followed the gradient poorly.", "Where the asymmetry is near 1, Vzz's sign and axis say little.", "The remaining notes are on the crystal's structure and ground state.", "Another structure of this formula, one built by analogy with a form of LaTaON₂, in space group P1, lies 11 meV per atom below the crystal."]}, "run_times": {"this_property": ["r²SCAN single point with electric field gradients (40 atoms, 90 k-points): 54 s on 16 vCPUs (Intel Xeon).", "r²SCAN single point (40 atoms, 90 k-points): 45 s on 16 vCPUs (Intel Xeon).", "Together these used 26 vCPU-minutes."]}}